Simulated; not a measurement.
{"property": "binding energies and charge levels of a defect pair", "host": "3C-SiC", "formula": "SiC", "space_group": "F-43m", "defect": "Al on a site of Si next to C on a site of Si", "symbol": "Al_Si–C_Si", "method": "The defects' values and the gaps are calculated by DFT, and not measured. The main ones are the hybrid HSE06's, with r²SCAN's beside them where those were obtained. The program is the DFT code, a plane-wave PAW code, at 420 eV, with one mean-value k-point in each supercell. In every functional the cell is held at r²SCAN's lattice, and the host's sites and the distances between them are r²SCAN's. At each charge r²SCAN relaxed many starts in the small cell (sites, bonds made or broken, spins and random moves), and the best of those in the main cell. HSE06 then relaxed the best few at the charges that might be stable, with further starts where a carrier might settle on one atom. In the main cell the lowest states' energies add r²SCAN's change from that k-point to a 2×2×2 mesh. Charged cells have Kumagai and Oba's correction (Phys. Rev. B 89, 195205), by our own code, with the static permittivity. Band edges are the perfect crystal's in the same functional, a hybrid's from a coarse mesh plus r²SCAN's change to a fine one, and they aren't shifted to the measured gap. As a check of the size, r²SCAN's lowest structures were relaxed again in the large cell. There is no spin–orbit coupling, dispersion term or vibrational energy. Each run's spin is collinear and fixed. Open shells with no net spin were tried only on dangling bonds in a covalent crystal, or where some moments had turned over by themselves. Holes on separate anions were mostly tried only with parallel spins, so their net spin is undecided.", "known_error": "Against 60 measured levels of pairs, most of them in Si and none a deep one in an oxide, this method's HSE06 missed by 0.09 eV on average and by at most 0.42, so close levels or spins may be in the wrong order, and 14 of the 60 came out metastable or at or beyond a band's edge. Against 18 measured binding energies HSE06 missed by 0.21 eV on average and by at most 0.74, nearly always binding too strongly. Other functionals' values weren't checked against measurements. Levels in wide-gap oxides and nitrides are probably less sure, since they move with the share of exact exchange. The large cell moved about 95% of r²SCAN's levels and bindings by 0.09 eV or less, though it tends to move a layered host's further. Searching 61 defects again, with three times the random moves, found a lower state in HSE06 for 5 of them, by 0.2 to 0.5 eV, and at 7 of 183 stable charges.", "definitions": "The two parts are nearest neighbours of their kinds of site, and an interstitial lies beside its partner or on an atom beside it. A binding energy is the separate parts' energy less the pair's, so it's positive where they attract. At a fixed charge the parts share it in the cheapest way that their counted states allow, which may leave a hole (h⁺) or an electron (e⁻) to the crystal. At a given Fermi level each has its own stable charge, and electrons come and go at that level. A neutral defect is the lowest of its neutral state and its charged ones with their carriers given to the crystal, at the band's edge or self-trapped. Each charge has the lowest sites, shape and spin that were found for it, so a level may join states on unlike sites. Levels are thermodynamic. Stable charges, structures and unlabelled values are HSE06's. A level at or just beyond an edge is of a localised state, and may lie inside the real gap, above all where HSE06's is too narrow. Another functional's values are for the same charges, from its own valence band, and may lie outside its own gap. They're left out where no such state was obtained in it, or its lowest isn't counted. A state isn't counted if a carrier has over 30% of its weight spread on the far half of the atoms, so shallow, hydrogen-like levels are missing, and such a donor or acceptor shows as charged across the gap. Nor is one in which the host breaks down at an extreme charge, by joining its anions with more holes than the parts bring or by further atoms leaving their sites, though most that have a milder charge's shape do count, as do most pairs with v_O at +2. Such states weren't searched in full. A state's energy is its cell's less the perfect cell's, with its electrons exchanged at the valence band's top and no reservoir for its atoms. Its nearest atoms are in Å from its middle. An atom's moment is the spin in its share of the cell, which can be a neighbour's dangling bond's. A small v is a vacancy.", "notes_with_values_in_HSE06_unless_they_name_another_method": ["Some of these results are doubtful; see the notes after them."], "band_gap_eV": {"HSE06": 2.23, "r2SCAN": 1.71}, "binding_energies": {"at_fixed_charge": [{"reaction": "Al_Si(0) + C_Si(0) + h⁺ → Al_Si–C_Si(+1)", "binding_eV": {"HSE06": 0.25}}, {"reaction": "Al_Si(0) + C_Si(0) → Al_Si–C_Si(0)", "binding_eV": {"HSE06": 0.22}}, {"reaction": "Al_Si(-1) + C_Si(0) → Al_Si–C_Si(-1)", "binding_eV": {"HSE06": -0.01, "r2SCAN": -0.01, "r2SCAN_in_the_large_cell": -0.02}}], "by_fermi_level_in_HSE06": [{"fermi_level": "the valence band's top", "reaction": "Al_Si(0) + C_Si(0) → Al_Si–C_Si(+1) + e⁻", "binding_eV": {"HSE06": 0.25}}, {"fermi_level": "mid-gap", "reaction": "Al_Si(-1) + C_Si(0) → Al_Si–C_Si(-1)", "binding_eV": {"HSE06": -0.01}}, {"fermi_level": "the conduction band's bottom", "reaction": "Al_Si(-1) + C_Si(0) → Al_Si–C_Si(-1)", "binding_eV": {"HSE06": -0.01}}], "between_neutral_defects_in_HSE06": {"binding_eV": {"HSE06": 0.22}, "with_their_carriers_in_the_crystal": []}, "further_apart_in_r2SCAN": {"charge": -1, "about": "Some pairings beyond nearest neighbours, on the nearest pair's kinds of site, each relaxed once at its spin, with no search. A negative energy means that it's bound more strongly.", "pairings": [{"sites_apart_Å": 4.36, "energy_above_the_nearest_pair_eV": {"r2SCAN": 0.0}}]}}, "stable_charges_in_HSE06": [1, 0, -1], "charge_transition_levels": [{"transition": "(+1/0)", "above_valence_band_eV": {"HSE06": 0.03}, "below_conduction_band_in_HSE06_eV": 2.2}, {"transition": "(0/-1)", "above_valence_band_eV": {"HSE06": 0.46, "r2SCAN": 0.22, "r2SCAN_in_the_large_cell": 0.24}, "below_conduction_band_in_HSE06_eV": 1.77}], "parts_alone": {"Al_Si": {"stable_charges_in_HSE06": [0, -1], "charge_transition_levels": [{"transition": "(0/-1)", "above_valence_band_eV": {"HSE06": 0.24}, "below_conduction_band_in_HSE06_eV": 1.99}]}, "C_Si": {"stable_charges_in_HSE06": [0], "charge_transition_levels": []}}, "states": [{"method": "HSE06, with r²SCAN's change to the finer mesh in its energy", "charge": 1, "stable_for_fermi_levels_eV": [0.0, 0.03], "net_spin_μB": 0, "structure": "One C lies 0.41 Å from a 4-fold site of Si, with 3 C at 1.47 to 1.56 Å. One Al lies on a 4-fold site of Si, with 4 C at 1.95 to 2.18 Å. Those two atoms are 2.78 Å apart.", "energy_eV": {"HSE06": 489.666}, "of_which_Kumagai_Oba_correction_eV": 0.067, "nearest_atoms": ["C -0.09 0.98 0.98", "Al 0.09 -0.98 -0.98", "C 1.11 0.38 0.38", "C -0.84 0.25 2.13", "C -0.84 2.14 0.25", "C -0.99 -2.10 0.19", "C -0.99 0.19 -2.10", "C 1.28 -2.08 -2.08", "C 1.43 2.49 2.49"]}, {"method": "HSE06, with r²SCAN's change to the finer mesh in its energy", "charge": 0, "stable_for_fermi_levels_eV": [0.03, 0.46], "net_spin_μB": 1, "structure": "One Al lies on a 4-fold site of Si, with 4 C at 1.95 to 2.19 Å. One C lies on a 4-fold site of Si, with 4 C at 1.59 to 1.69 Å. Those two atoms are 3.14 Å apart. Its largest moments, in μB, are 0.47 on C.", "energy_eV": {"HSE06": 489.697}, "of_which_Kumagai_Oba_correction_eV": 0, "nearest_atoms": ["Al -1.11 0.01 1.11", "C 1.11 -0.01 -1.11", "C 0.25 -1.04 -0.25", "C 2.07 0.94 -0.14", "C 0.14 0.94 -2.07", "C 2.08 -0.99 -2.08", "C 0.07 1.10 2.21", "C -2.21 1.10 -0.07", "C -2.21 -1.17 2.21"], "next_state_found": {"method": "HSE06, with r²SCAN's change to the finer mesh in its energy", "higher_by_eV": {"HSE06": 0.11}, "net_spin_μB": 1, "structure": "One C lies 0.43 Å from a 4-fold site of Si, with 3 C at 1.47 to 1.56 Å. One Al lies on a 4-fold site of Si, with 4 C at 1.95 to 2.11 Å. Those two atoms are 2.75 Å apart. Its largest moments, in μB, are 0.66 on C."}}, {"method": "HSE06, with r²SCAN's change to the finer mesh in its energy", "charge": -1, "stable_for_fermi_levels_eV": [0.46, 2.23], "net_spin_μB": 0, "structure": "One C lies on a 4-fold site of Si, with 4 C at 1.63 to 1.68 Å. One Al lies on a 4-fold site of Si, with 4 C at 1.97 to 2.01 Å. Those two atoms are 3.05 Å apart.", "energy_eV": {"HSE06": 490.158}, "of_which_Kumagai_Oba_correction_eV": 0.205, "nearest_atoms": ["C 0.01 1.08 1.08", "Al -0.01 -1.08 -1.08", "C 0.99 0.16 0.16", "C 0.96 2.05 2.05", "C -0.97 0.10 2.03", "C -0.97 2.03 0.10", "C -1.15 0.02 -2.26", "C -1.15 -2.26 0.02", "C 1.12 -2.24 -2.24"]}], "search": {"charges_tried": [-3, -2, -1, 0, 1, 2, 3], "r2SCAN_relaxations_in_the_small_cell": 331, "r2SCAN_relaxations_in_the_main_cell": 25, "HSE06_relaxations": 7}, "host_crystal": {"lattice": "relaxed in r²SCAN", "primitive_cell_Å": ["2.1781 -2.1781 0.0000", "-2.1781 0.0000 -2.1781", "2.1781 2.1781 0.0000"], "atoms_Å": ["Si 0.0000 0.0000 0.0000", "C 1.0891 -1.0891 -1.0891"], "static_permittivity_in_r2SCAN_xx_yy_zz": [9.8, 9.8, 9.8], "supercells": {"small": {"atoms": 90, "nearest_image_Å": 10.2}, "main": {"atoms": 216, "nearest_image_Å": 13.1, "matrix": [[-3, 0, 3], [-3, 0, -3], [-3, -6, -3]], "k_point": [0.23, -0.23, -0.25]}, "large": {"atoms": 512, "nearest_image_Å": 17.4}}}, "notes_on_the_results": {"notes_with_values_in_HSE06_unless_they_name_another_method": ["Al_Si(0) is at one k-point alone, with no change to the finer mesh."]}, "run_times": ["search of many r²SCAN relaxations, four at a time, in the small cell, 10 runs (90 atoms): 484 to 906 s each on 16 vCPUs (AMD EPYC, Intel Xeon).", "r²SCAN relaxation, in the main cell, 27 runs: 47 to 185 s each on 8 vCPUs (AMD EPYC, Intel Xeon).", "HSE06 band edges, in the primitive cell (2 atoms): 6 s on 32 vCPUs (AMD EPYC).", "r²SCAN band edges, in the primitive cell, 2 runs (2 atoms): 4 to 17 s each on 32 vCPUs (AMD EPYC).", "HSE06 relaxation, in the main cell, 8 runs: 5 to 15 s each on one H100.", "r²SCAN single point, in the main cell on 2×2×2 k-points, 13 runs: 56 to 251 s each on 16 vCPUs (AMD EPYC, Intel Xeon).", "r²SCAN single point, in the main cell, 4 runs: 33 to 100 s each on 8 vCPUs (AMD EPYC, Intel Xeon).", "r²SCAN relaxation, in the large cell, 4 runs: 6 to 9 s each on one H100."]}